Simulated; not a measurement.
{"formula": "LiCaCoF6", "space_group": "C2/c", "property": "effective masses", "method": {"name": "r²SCAN+U without spin–orbit coupling or phonons, as the bare bands' conductivity masses, averaged over each edge's carriers at 300 K", "program": "The DFT code and BoltzTraP2 26.3.1"}, "notes": ["A carrier's mass is the harmonic mean over directions.", "The distance to the next band is the least at one k-point, among the states within 0.1 eV of the edge.", "The moments are held in their order, which a real crystal may have lost at 300 K. Another order, even of nearly the same energy, can halve or double a heavy mass.", "Values are capped at 50 mₑ. A heavier mass is only rough, and the interpolation's noise can make it far too light.", "These masses can depend strongly on the U, and with the same U two codes differed by a quarter in one of our tests. Real carriers in such a crystal may hop as small polarons, which are left out.", "Coordinates of k are in the reciprocal axes of the conventional cell.", "The remaining notes are on the crystal's structure and ground state.", "In our tests on five chlorides and bromides, the gap in r²SCAN with a U was up to 1.5 eV too narrow. We have tested no fluoride, whose gap may be several eV too narrow.", "r²SCAN+U can choose the wrong magnetic order, or give one to a crystal that really has none.", "With a U, an order of the d orbitals can distort a crystal far more than it really does."], "caution": "Some of these results are doubtful; see the notes after them.", "values": {"electron_mass_mₑ": "over 50", "electron_masses_by_direction_mₑ": {"along a": 41, "along b": "over 50", "along c": "over 50"}, "electron_density_of_states_mass_mₑ": 30, "effective_density_of_conduction_states_at_300_K_per_cm3": 4.1e+21, "conduction_bottom_at": "zone-boundary point k = (0, 1, 0)", "distance_to_the_next_conduction_band_of_its_spin_eV": 0.2, "hole_mass_mₑ": 12, "hole_masses_by_direction_mₑ": {"along b": 8.6, "at 5° from a": 8.7, "at 5° from the normal to the ab plane": "over 50"}, "hole_density_of_states_mass_mₑ": 8.7, "effective_density_of_valence_states_at_300_K_per_cm3": 6.4e+20, "valence_top_at": "zone-boundary point k = (0, 1, 0.5)", "distance_to_the_next_valence_band_of_its_spin_eV": 0.08}, "structure": {"cell": {"a": 5.115, "b": 8.706, "c": 9.84, "beta": 90.2}, "sites": [["Li", "4e", 0, 0.3306, 0.25], ["Ca", "4a", 0, 0, 0], ["Co", "4e", 0, 0.6668, 0.25], ["F", "8f", 0.1446, 0.493, 0.8599], ["F", "8f", 0.1697, 0.1849, 0.8611], ["F", "8f", 0.1872, 0.1744, 0.3602]], "relaxed_in": "r²SCAN+U (U = 2.3 eV on Co)", "starting_structure": "a calculated one from the Materials Project"}, "ground_state": {"method": "r²SCAN+U", "program": "dft", "energy_above_hull_meV_per_atom": 7, "magnetic_order": "antiferromagnetic", "kind_of_order_is_decided_in_this_method": false}, "notes_on_the_results": {"notes": ["The conduction band comes within 0.02 eV of its bottom at the zone-boundary point k = (0, 1, 0.5) too.", "Electrons, whose edge lies at the zone-boundary point k = (0, 1, 0): 40.9 mₑ along a, 490 along b and 37000 along c, with a harmonic mean of 110. Their band comes within 0.02 eV of that edge at the zone-boundary point k = (0, 1, 0.5), where the gap counts as direct. Their density-of-states mass, with all bands and valleys, is 30.0 mₑ. At the edge's own wavevector, the next band of its spin lies 0.22 eV higher. Among the states within 0.1 eV of the edge, that vertical distance falls to about 0.20 eV.", "Holes, whose edge lies at the zone-boundary point k = (0, 1, 0.5): 8.55 mₑ along b, 8.66 at 5° from a and 88 at 5° from the normal to the ab plane, with a harmonic mean of 12.3. Their density-of-states mass, with all bands and valleys, is 8.67 mₑ. At the edge's own wavevector, the next band of its spin lies 0.24 eV lower. Among the states within 0.1 eV of the edge, that vertical distance falls to about 0.08 eV.", "The remaining notes are on the crystal's structure and ground state.", "The crystal's relaxation began in space group P-31c with 18 atoms in the primitive cell, and didn't keep that symmetry.", "The magnetic order is undecided, since the lowest states are too close to rank with confidence.", "The gap depends on the order: in r²SCAN+U and on the same k-points, another state, with a net moment of 4.0 μB per formula unit, has a gap that is 0.06 eV narrower."], "on_the_method": {"known_error": "We have no test on magnets or on bands as narrow as its electrons' and holes', whose masses depend strongly on the functional and the U, and whose real carriers often hop as small polarons."}}, "run_times": {"this_property": ["r²SCAN+U single point with band energies, 4 runs (18 atoms, 180 k-points, spin-polarised): from 34 s (bands at 33 k-points) to 97 s (bands at 320 k-points) on 16 vCPUs (AMD EPYC), summing to 4.3 min.", "BoltzTraP2, band interpolation and Boltzmann transport (18 atoms, 10 bands, 83 irreducible k-points): 5 s on 4 vCPUs (AMD EPYC).", "Together these used 69 vCPU-minutes."]}}